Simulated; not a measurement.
{"formula": "LaPtAuAl5", "space_group": "Imm2", "property": "Bader charges", "method": {"name": "r²SCAN, with Bader's analysis of the density", "program": "our DFT code", "known_error": "In our tests on over 100 crystals, our DFT code's and VASP's mean charges of an element differed by 0.01 e in the median, and by about 0.3 e at most, in perchlorates, where our DFT code's match a calculation with all the electrons."}, "notes": ["Sites are numbered by element in the order of the structure's list, and are given only where an element's atoms differ by 0.05 e or more.", "A Bader charge is not an oxidation state: in a salt it's usually smaller, and in an alloy it also counts how the atoms share the space.", "Our own script averages the atoms' charges, and gives any maximum of the density on a bond between two like atoms of a non-metal or metalloid to those atoms.", "Electrons between the atoms, as in an electride, count as an atom's unless the density has a maximum there.", "The values leave out spin–orbit coupling."], "structure": {"cell": {"a": 4.16, "b": 7.314, "c": 9.961}, "sites": [["La", "2a", 0, 0, 0], ["Pt", "2b", 0, 0.5, 0.2433], ["Au", "2b", 0, 0.5, 0.7557], ["Al", "2b", 0, 0.5, 0.0027], ["Al", "4d", 0, 0.1827, 0.6521], ["Al", "4d", 0, 0.1928, 0.3558]], "relaxed_in": "r²SCAN", "starting_structure": "a calculated one from the Open Quantum Materials Database"}, "values": {"mean_charges_e": {"La": 1.54, "Pt": -4.28, "Au": -3.56, "Al": 1.26}, "charges_of_unlike_sites_e": {"Al1": 1.34, "Al2": 1.35, "Al3": 1.13}, "mean_basin_volumes_Å3": {"La": 22.7, "Pt": 37.5, "Au": 35.6, "Al": 11.1}}, "ground_state": {"method": "r²SCAN", "program": "our DFT code", "energy_above_hull_meV_per_atom": 50, "magnetic_order": "none"}, "run_times": {"this_property": ["Our DFT code, r²SCAN single point with Bader charges (8 atoms, 576 k-points): 37 s on 4 vCPUs (AMD EPYC)."]}}